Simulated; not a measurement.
{"formula": "Sc2PtCu", "space_group": "P4/mmm", "property": "optical response and colour of a metal", "method": {"name": "r²SCAN", "program": "dft", "known_error": "In our tests on 21 metals, its reflectance near 633 nm missed the measured one by 4 percentage points in the median, but by 19 to 28 in copper, TiN and AuAl₂, and in an earlier test by 38 in VN."}, "notes": ["The spectrum is that of independent particles, without local fields or spin–orbit coupling. The free electrons' damping isn't calculated, but taken as 0.1 eV. The transitions between bands are smeared by 0.1 eV, and their lifetimes, which would smooth peaks and dips, are left out.", "A reflectance is a flat surface's at normal incidence, and the colour is that of its mirror reflection in daylight. They and ε are means over polarisations. The film is free-standing and has that mean ε, and the sunlight is AM1.5G. The sphere is far smaller than the wavelength, and a value for a range is a mean over photon energy. The dip is the lowest clear local minimum from 390 to 750 nm, and its place is only rough.", "r²SCAN puts the filled d bands of Cu too high, so any transitions from them begin too low, in a true metal by some tenths of an eV.", "The lowest plasmon is taken as the first energy at which ε₁ rises through zero with an ε₂ under 2, or under 5 if that zero is sharp. The strongest peak of energy loss can lie far higher. Over 8 eV ε₁ often grazes zero, so the plasmon can be many eV wide, and another zero could have counted. Its energy hasn't been tested against measurement."], "structure": {"cell": {"a": 4.593, "c": 3.286}, "sites": [["Sc", "2e", 0, 0.5, 0.5], ["Pt", "1a", 0, 0, 0], ["Cu", "1c", 0.5, 0.5, 0]], "relaxed_in": "r²SCAN", "starting_structure": "a calculated one from the Open Quantum Materials Database"}, "values": {"unscreened_plasma_energy_of_free_electrons_eV": 5.78, "least_unscreened_plasma_energy_over_polarisations_eV": 5.54, "polarisation_of_plasmon_and_onset": "along c", "lowest_plasmon_eV": 12.99, "interband_onset_eV": null, "reflectance_percent": {"450 nm": 26, "550 nm": 46, "633 nm": 58, "650 nm": 59}, "permittivity_at_633_nm": {"ε1": -5.7, "ε2": 8.3}, "dip_in_reflectance": {"wavelength_nm": 410, "reflectance_percent": 25}, "interband_ε2": {"0.5 eV": 47, "0.75 eV": 24, "1 eV": 15, "1.25 eV": 10, "1.5 eV": 10, "2 eV": 7.6, "3 eV": 5.2, "5 eV": 12}, "plasmonic_quality_−ε1/ε2_at_633_nm": 0.68, "colour_CIELAB": {"L*": 73, "a*": 5, "b*": 24, "C*": 25}, "sunlight_absorbed_by_an_opaque_piece_percent": 39, "daylight_through_a_10_nm_film_percent": 52, "width_of_hyperbolic_range_eV": 0.0, "absorption_of_a_small_sphere_in_water_um2_per_um3": {"400 to 700 nm": 29, "700 to 1350 nm": 7.2}, "mean_interband_ε2_from_800_to_2500_nm": 18}, "ground_state": {"method": "r²SCAN", "program": "dft", "energy_above_hull_meV_per_atom": 18, "magnetic_order": "none"}, "notes_on_the_results": {"notes": ["The free electrons' plasma energy is 5.78 eV (5.5 across c and 6.2 along c). The plasmon is given for light polarised along c, where the crystal conducts best. That polarisation's ε₁ first rises through zero at 2.48 eV, but with an ε₂ of 4.4 that is too damped to count as a plasmon. With such a loss a zero counts only if its width is under a fifth of its energy, and this one's width is 0.84 eV. The lowest zero that is sharp, or has little loss, is the plasmon at 12.99 eV.", "Up to 8 eV, the mean ε₂ of the transitions between bands has a local peak of 12 at 4.8 eV. For light polarised along c, the ε₂ of the transitions between bands is already over 1 at 0.3 eV, the lowest energy that is looked at, so no onset is given. A clear window, in which it stays under 1 just above the plasmon, is looked for only where the plasmon lies under 5 eV.", "Between 0.5 and 5 eV, a small sphere of it in water absorbs with its most prominent peak at 2.31 eV, where its cross-section for each volume is 40 μm² per μm³ and ε is −1.8 + 4.9i. The sphere's plasmon needs ε₁ near −3.5 and a small ε₂.", "From 5.13 eV to 5.27 eV, ε₁ is negative for one polarisation and positive for another, and that is the widest of several such stretches. But to count as hyperbolic it has to be larger in size than ε₂ in both, and no such range is 0.05 eV wide. Within that stretch it comes nearest at 5.24 eV, where ε is 0.38 + 12i across c and −0.33 + 11i along c.", "The remaining notes are on the crystal's structure and ground state.", "The crystal lies 18 meV per atom above another structure of this formula, one from the Materials Project in space group Fm-3m."]}, "run_times": {"this_property": ["r²SCAN single point with independent-particle optics (4 atoms, 882 k-points, 441-point k-mesh for the optics, 68 bands, k·p interpolation between the k-points): 27 s on 4 vCPUs (Intel Xeon)."]}}